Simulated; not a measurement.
{"formula": "Pb3Yb4O12", "space_group": "P-1", "property": "relaxed structure and formation energy", "method": {"name": "r²SCAN", "program": "our DFT code", "known_error": "On oxides and halides in our tests, it missed measured formation enthalpies by 0.07 eV per atom and volumes by 1% on average. Its competing phases and elements may have used any of our builds. Put on one zero, their energies agreed within 0.13 meV per atom in nine of ten, but about one magnetic run in fifty ended in another state."}, "notes": ["A learned potential took the relaxation's first steps, and DFT finished it. No distortion of lower symmetry was looked for, except any that an order of spins or orbitals brings, so the crystal may be unstable against one.", "The values with spin–orbit coupling rest on a further run, with no atom moved and the spins started along c. All the others leave it out. In our tests on six compounds, our DFT code and VASP differed by 0.01 eV per atom on average in the coupling's effect on the formation energy.", "The hull is built from a list of measured and predicted phases of these elements, in the same method. Most of those were relaxed by a learned potential and then loosely by DFT, which in a few left the potential's cell as it was.", "Without spin–orbit coupling, which lowers free atoms of Tl, Pb, Bi and Po, the cohesive energy is too high.", "A label such as Pb1 counts that element's sites, in the structure's order.", "The formation energy is relative to fcc Pb, fcc Yb and O₂ molecules.", "Our list of phases has no other structure of this formula, so none was compared.", "r²SCAN binds trivalent Yb too weakly, by about 0.6 eV for each Yb atom beyond its usual error, and divalent YbCl₂ by 0.4, in our tests against measurement. It also puts Yb's filled 4f levels too high, which narrows the gap of a compound of divalent Yb or closes it.", "Its gap is called direct or indirect in the zone of the magnetic cell, which is twice as large as the crystal's primitive cell and folds its bands.", "Beside the open 4f shell of trivalent Ce, Eu or Yb, the gap in r²SCAN usually opens at the 4f levels, and was 4 to 8 times too narrow in our tests on five oxides.", "With spin–orbit coupling a gap in r²SCAN is usually too narrow, so it needn't be nearer the real one than the gap without.", "r²SCAN can choose the wrong magnetic order, or give one to a crystal that really has none."], "caution": "Some of these results are doubtful; see the notes after them.", "values": {"formation_energy_eV_per_atom": -2.32, "energy_above_hull_meV_per_atom": 0, "cohesive_energy_eV_per_atom": 4.99, "band_gap_eV": 0.87, "gap_is_direct": false, "least_direct_gap_eV": 0.9, "density_g_per_cm3": 9.74, "volume_Å3_per_atom": 13.51, "magnetic_order": "antiferromagnetic", "kind_of_order_is_decided_in_this_method": false, "net_moment_μB_per_formula_unit": 0.0, "formation_energy_with_spin_orbit_eV_per_atom": -2.305, "band_gap_with_spin_orbit_eV": 0.69, "dimensions_of_bonding": 3, "is_polar": false, "nearest_neighbours_Å": {"Pb–O": 2.12, "Yb–O": 2.19}, "neighbours": {"Pb1": "6 O (2 at 2.12, 2 at 2.16 and 2 at 2.23 Å) [PbO₆ octahedron, angles 80 to 100°]", "Pb2": "7 O (6 at 2.14 to 2.28 and 1 at 2.94 Å)", "Yb1 and Yb2": "7 O at 2.19 to 2.52 Å", "O1": "3 Pb (1 at 2.14, 1 at 2.16 and 1 at 2.94 Å) and 1 Yb at 2.25 Å", "O2 and O3": "2 Pb at 2.20 to 2.26 Å and 2 Yb at 2.19 to 2.52 Å", "O4 and O6": "1 Pb at 2.12 to 2.14 Å and 3 Yb at 2.23 to 2.45 Å", "O5": "3 Yb (1 at 2.20, 1 at 2.26 and 1 at 2.27 Å) and 1 Pb at 2.28 Å"}, "shortest_distances_of_other_pairs_Å": {"Pb–Yb": 3.48, "Pb–Pb": 3.52, "Yb–Yb": 3.57}, "lowest_mixture_of_other_formulas": [{"formula": "Yb2O3", "space_group": "Ia-3", "share_of_atoms": 0.526, "formation_energy_eV_per_atom": -3.469, "structure_is_from": "the Materials Project"}, {"formula": "PbO2", "space_group": "P4_2/mnm", "share_of_atoms": 0.474, "formation_energy_eV_per_atom": -0.964, "structure_is_from": "the Materials Project"}], "energy_above_that_mixture_meV_per_atom": -37}, "structure": {"cell": {"a": 6.36, "b": 6.418, "c": 6.599, "alpha": 100.44, "beta": 98.74, "gamma": 99.42}, "sites": [["Pb", "1a", 0, 0, 0], ["Pb", "2i", 0.1492, 0.6017, 0.3232], ["Yb", "2i", 0.3045, 0.1313, 0.6101], ["Yb", "2i", 0.3967, 0.6997, 0.8628], ["O", "2i", 0.0461, 0.675, 0.8953], ["O", "2i", 0.0761, 0.9239, 0.3163], ["O", "2i", 0.1785, 0.4242, 0.5805], ["O", "2i", 0.3193, 0.0645, 0.9369], ["O", "2i", 0.4238, 0.8169, 0.5731], ["O", "2i", 0.4238, 0.5871, 0.1736]], "relaxed_in": "r²SCAN", "before_relaxation": {"source": "a guess, made by putting other elements into another crystal's structure, and relaxing or resizing it with learned potentials", "space_group": "P-1", "cell": {"a": 6.395, "b": 6.428, "c": 6.596, "alpha": 100.33, "beta": 98.83, "gamma": 99.39}, "sites": [["Pb", "1a", 0, 0, 0], ["Pb", "2i", 0.1499, 0.6012, 0.3236], ["Yb", "2i", 0.3057, 0.1315, 0.611], ["Yb", "2i", 0.3959, 0.6998, 0.8635], ["O", "2i", 0.0458, 0.6749, 0.8944], ["O", "2i", 0.076, 0.924, 0.3165], ["O", "2i", 0.1792, 0.4239, 0.5808], ["O", "2i", 0.3192, 0.0636, 0.9374], ["O", "2i", 0.4228, 0.8174, 0.5728], ["O", "2i", 0.4239, 0.5878, 0.1729]]}}, "notes_on_the_results": {"notes": ["Through its 6 O, Pb1 shares edges with 2 Pb and 4 Yb, and corners with 2 Pb (Pb–O–Pb 133°) and 4 Yb. Through its 7 O, Pb2 shares edges with 3 Pb and 6 Yb, and corners with 1 Pb and 2 Yb. Through its 7 O, each Yb shares edges with 4 Pb and 5 Yb, and corners with 2 Pb and 1 Yb.", "The relaxed crystal is itself among the listed phases, one built by analogy with a form of Lu₄Zr₃O₁₂.", "The magnetic order is undecided, since the lowest states are too close to rank with confidence.", "Spin–orbit coupling changes the gap by at most a third, and on average narrows the direct gaps by under a third of the least one, so the bands are taken not to be inverted by it. Its band edges weren't searched for again with spin–orbit coupling, so its gap with that may be too wide."]}, "run_times": {"relaxation_and_ground_state": ["The learned potential PET-MAD, first guess at the structure, which DFT may not use (19 atoms): 15 s on 4 vCPUs (AMD EPYC).", "Our DFT code, r²SCAN single point, 44 runs (spin-polarised): from 10 s (19 atoms, 48 k-points, light settings) to 72 s (38 atoms, 84 k-points) on 16 vCPUs (Intel Xeon), summing to 17 min.", "Our DFT code, r²SCAN single point (19 atoms, 48 k-points, light settings): 17 s on 4 vCPUs (Intel Xeon).", "Our DFT code, r²SCAN relaxation (19 atoms, 96 k-points, spin-polarised, 6 steps): 44 s on 16 vCPUs (Intel Xeon).", "Our DFT code, r²SCAN single point with band energies, 3 runs (38 atoms, spin-polarised): from 44 s (32 k-points, bands at 14 k-points) to 3.9 min (84 k-points, bands at 175 k-points) on 16 vCPUs (Intel Xeon), summing to 7.2 min.", "Our DFT code, r²SCAN+SOC single point with band energies (38 atoms, 32 k-points, bands at 14 k-points): 3.4 min on 16 vCPUs (Intel Xeon).", "Together these used 7.5 vCPU-hours."]}}